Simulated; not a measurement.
{"series": "W through graphene with a single C vacancy, under biaxial tension", "what_changes": "the strain", "about": "These values are gathered from the members' own records, and the series may have further members that aren't given here. A pair of members is compared in the methods that have both. The methods disagree on it if two put it in opposite orders, each by more than any stated margin, and it's otherwise too close to tell if one is within that margin. Signs are counted likewise. A percentage is null where the mean size is within the margin. Agreement between methods doesn't show that they're right.", "quantities": [{"quantity": "the barrier for one neutral atom to pass through, from where it lands on the upper face (0 where it falls into the opening; a low one can hide a deep trap, as it leaves out the energy to get away), in eV", "methods_and_checks": ["Plane-wave PAW DFT in our DFT code, on a neutral, free-standing sheet. r²SCAN+rVV10 (in TaS₂ and NbS₂, rev-vdW-DF2) relaxed the minima and paths, which the learned potential PET-MAD-S 1.6 proposed, and the other functionals are single points at its structures. The barriers are unchecked, as we found no measured one for a metal's passage through a known opening. Against related measurements, mostly on supported sheets or bulk crystals, r²SCAN+rVV10 missed two of our marks. Taking a top under the free atom's energy plus 0.3 eV as passable, it gave 4 of 5 reported outcomes (3 of them inferred with DFT's help), but not the only one that was blocked, Au at bilayer silica. For K on graphene it gave a binding 46% (0.46 eV) stronger, and a height just over 7% lower, than those on graphite, against marks of 25% and 7%. It met our marks on 6 bond lengths in graphene's holes (1.2% off on average; 4 are EXAFS fits of N-doped carbon powders) and on adatoms' sites and magnetism (5 of 6 right, but not Co's site). The search can miss a lower path or minimum. A second one, with other random starts and twice the effort, moved 5 of 58 random cases' barriers by over 0.1 eV: one down by 0.4 eV (53%), and four up by 8 to 14%. Another learned potential led DFT to a barrier over 0.1 eV lower in 2 of 27 (by 4 to 5%), and to such a deeper minimum in 1 of 28 (by 7% of its binding). Cells about twice as large moved 10 barriers by 0.05 eV on average (1.5% of their mean, but 45% of the smallest), and their binding energies by up to 7%, though the cases that depend most on the k-mesh weren't among them. In 4 cases VASP, on the same structures, differed by up to 0.02 eV in the barrier (at most 8%) and up to 0.13 eV in the binding energy (29% of that one)."], "members": [{"member": "0%", "note": "In r²SCAN+rVV10 the opening holds the atom 7.8 eV more tightly than the perfect sheet does, so getting away costs more than passing.", "r²SCAN+rVV10": 4.21, "HSE06+rVV10": 4.35, "rev-vdW-DF2": 4.15, "RPBE": 4.13}, {"member": "2%", "note": "In r²SCAN+rVV10 the opening holds the atom 8.2 eV more tightly than the perfect sheet does, so getting away costs more than passing.", "r²SCAN+rVV10": 3.61, "HSE06+rVV10": 3.58, "rev-vdW-DF2": 3.72, "RPBE": 3.87}, {"member": "4%", "note": "In r²SCAN+rVV10 the opening holds the atom 8.5 eV more tightly than the perfect sheet does, so getting away costs more than passing.", "r²SCAN+rVV10": 2.51, "HSE06+rVV10": 2.46, "rev-vdW-DF2": 2.71, "RPBE": 2.92}, {"member": "6%", "note": "In r²SCAN+rVV10 the opening holds the atom 8.4 eV more tightly than the perfect sheet does, so getting away costs more than passing.", "r²SCAN+rVV10": 1.49, "HSE06+rVV10": 1.44, "rev-vdW-DF2": 1.71, "RPBE": 1.86}], "agreement": {"margin": 0.1, "all methods": {"on_each_member's_sign": {"agree": 4, "disagree": 0}, "on_each_pair's_order": {"agree": 6, "disagree": 0}}, "HSE06+rVV10 against r²SCAN+rVV10": {"on_each_member's_sign": {"agree": 4, "disagree": 0}, "on_each_pair's_order": {"agree": 6, "disagree": 0}, "mean_difference": 0.0025, "mean_absolute_difference_as_percent_of_the_mean_size": 2.3, "mean_absolute_difference_in_changes_between_members_as_percent_of_their_mean_size": 6.4}, "rev-vdW-DF2 against r²SCAN+rVV10": {"on_each_member's_sign": {"agree": 4, "disagree": 0}, "on_each_pair's_order": {"agree": 6, "disagree": 0}, "mean_difference": 0.118, "mean_absolute_difference_as_percent_of_the_mean_size": 5.0, "mean_absolute_difference_in_changes_between_members_as_percent_of_their_mean_size": 10.0}, "RPBE against r²SCAN+rVV10": {"on_each_member's_sign": {"agree": 4, "disagree": 0}, "on_each_pair's_order": {"agree": 6, "disagree": 0}, "mean_difference": 0.24, "mean_absolute_difference_as_percent_of_the_mean_size": 9.5, "mean_absolute_difference_in_changes_between_members_as_percent_of_their_mean_size": 17.1}}}, {"quantity": "the atom's binding energy in the deepest minimum that was found at the opening with the sheet's atoms in their places, from the free atom (positive where it binds), in eV", "methods_and_checks": ["Plane-wave PAW DFT in our DFT code, on a neutral, free-standing sheet. r²SCAN+rVV10 (in TaS₂ and NbS₂, rev-vdW-DF2) relaxed the minima and paths, which the learned potential PET-MAD-S 1.6 proposed, and the other functionals are single points at its structures. The barriers are unchecked, as we found no measured one for a metal's passage through a known opening. Against related measurements, mostly on supported sheets or bulk crystals, r²SCAN+rVV10 missed two of our marks. Taking a top under the free atom's energy plus 0.3 eV as passable, it gave 4 of 5 reported outcomes (3 of them inferred with DFT's help), but not the only one that was blocked, Au at bilayer silica. For K on graphene it gave a binding 46% (0.46 eV) stronger, and a height just over 7% lower, than those on graphite, against marks of 25% and 7%. It met our marks on 6 bond lengths in graphene's holes (1.2% off on average; 4 are EXAFS fits of N-doped carbon powders) and on adatoms' sites and magnetism (5 of 6 right, but not Co's site). The search can miss a lower path or minimum. A second one, with other random starts and twice the effort, moved 5 of 58 random cases' barriers by over 0.1 eV: one down by 0.4 eV (53%), and four up by 8 to 14%. Another learned potential led DFT to a barrier over 0.1 eV lower in 2 of 27 (by 4 to 5%), and to such a deeper minimum in 1 of 28 (by 7% of its binding). Cells about twice as large moved 10 barriers by 0.05 eV on average (1.5% of their mean, but 45% of the smallest), and their binding energies by up to 7%, though the cases that depend most on the k-mesh weren't among them. In 4 cases VASP, on the same structures, differed by up to 0.02 eV in the barrier (at most 8%) and up to 0.13 eV in the binding energy (29% of that one)."], "members": [{"member": "0%", "r²SCAN+rVV10": 8.42, "HSE06+rVV10": 8.56, "rev-vdW-DF2": 8.82, "RPBE": 7.81}, {"member": "2%", "r²SCAN+rVV10": 8.92, "HSE06+rVV10": 9.21, "rev-vdW-DF2": 9.42, "RPBE": 8.35}, {"member": "4%", "r²SCAN+rVV10": 9.34, "HSE06+rVV10": 9.61, "rev-vdW-DF2": 9.91, "RPBE": 8.81}, {"member": "6%", "r²SCAN+rVV10": 9.66, "HSE06+rVV10": 9.9, "rev-vdW-DF2": 10.3, "RPBE": 9.17}], "agreement": {"margin": 0.1, "all methods": {"on_each_member's_sign": {"agree": 4, "disagree": 0}, "on_each_pair's_order": {"agree": 6, "disagree": 0}}, "HSE06+rVV10 against r²SCAN+rVV10": {"on_each_member's_sign": {"agree": 4, "disagree": 0}, "on_each_pair's_order": {"agree": 6, "disagree": 0}, "mean_difference": 0.235, "mean_absolute_difference_as_percent_of_the_mean_size": 2.6, "mean_absolute_difference_in_changes_between_members_as_percent_of_their_mean_size": 11.6}, "rev-vdW-DF2 against r²SCAN+rVV10": {"on_each_member's_sign": {"agree": 4, "disagree": 0}, "on_each_pair's_order": {"agree": 6, "disagree": 0}, "mean_difference": 0.528, "mean_absolute_difference_as_percent_of_the_mean_size": 5.8, "mean_absolute_difference_in_changes_between_members_as_percent_of_their_mean_size": 19.1}, "RPBE against r²SCAN+rVV10": {"on_each_member's_sign": {"agree": 4, "disagree": 0}, "on_each_pair's_order": {"agree": 6, "disagree": 0}, "mean_difference": -0.55, "mean_absolute_difference_as_percent_of_the_mean_size": 6.1, "mean_absolute_difference_in_changes_between_members_as_percent_of_their_mean_size": 9.7}}}]}